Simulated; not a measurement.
{"formula": "Ca4IrO6", "space_group": "R-3c", "property": "core-level shift in X-ray photoemission", "of": {"line": "Ir 4f", "reference": "iridium, in space group 225"}, "method": {"name": "r²SCAN without spin–orbit coupling, with a core electron lifted to the Fermi level on one atom in a supercell of 44 atoms, and the valence electrons relaxed (ΔSCF). Our own script subtracts the reference crystal's result", "program": "VASP 6.6.1", "known_error": "Our only tests on magnets were ten lines of Fe, Co, Ni, NiO, Co₃Sn₂S₂, CuBi₂O₄ and VN (to which r²SCAN gives moments), of which divalent Cu's lay 1.5 eV below the measured one, and the others from 0.7 below to 0.4 above, while in ionic oxides without moments most lines were about 1 eV too high."}, "notes": ["A positive shift is a higher binding energy than the reference's. The initial-state part is from the level's depth in the ground state, and the screening part is positive where the hole is screened less well than in the reference. Satellites, vibrations and surfaces are left out.", "The level's depth is from the crystal's own cell, and the screening part from two runs of the supercell with the same settings, with the hole and without. There the hole's atom is a species of its own, and the others may have softer PAW files.", "The reference was calculated at its measured structure.", "The remaining notes are on the crystal's structure and ground state.", "The ground state's two gaps alone don't show whether spin–orbit coupling has inverted the bands.", "Without a U, r²SCAN can turn an insulating oxide or halide with moments into a metal.", "The magnetic orders were compared without spin–orbit coupling, which is strong on Ir, and can change which is lowest.", "r²SCAN can give a metal moments that are too large, or that the real one lacks, and can choose the wrong order."], "caution": "Some of these results are doubtful; see the notes after them.", "structure": {"cell": {"a": 9.328, "c": 11.144}, "sites": [["Ca", "6a", 0, 0, 0.25], ["Ca", "18e", 0.3615, 0, 0.25], ["Ir", "6b", 0, 0, 0], ["O", "36f", 0.0321, 0.1918, 0.3959]], "relaxed_in": "r²SCAN", "starting_structure": "a measured one from the Crystallography Open Database"}, "values": {"binding_energy_from_the_fermi_level_eV": 60.71, "binding_energy_shift_eV": -0.09, "initial_state_part_eV": 0.18, "screening_part_eV": -0.27, "counted_from": "the Fermi level", "reference_counted_from": "the Fermi level"}, "ground_state": {"method": "r²SCAN", "program": "our DFT code", "energy_above_hull_meV_per_atom": 30, "magnetic_order": "ferromagnetic", "kind_of_order_is_decided_in_this_method": false}, "notes_on_the_results": {"notes": ["The spins were started in the crystal's ferromagnetic order. The reference, iridium, is calculated with no moments allowed, so any shift includes what the moments themselves do. The calculated moment on Ir, if it is real, would split the line into a multiplet. That is left out, since the level is averaged over both spins, so a spectrum's tallest peak may lie elsewhere. The hole changes its atom's valence moment from 0.5 to 0.0 μB. A real line then has satellites, and this is the energy of its best screened part.", "A magnetic oxide or halide that has no gap here may be a false metal, whose orbitals can rearrange throughout the supercell once the hole lowers the symmetry, and so make the hole too cheap. A cell of 22 atoms gives the same cost within 0.1 eV, which shows no sign of such a rearrangement. It doesn't tell whether the real crystal has a gap.", "The remaining notes are on the crystal's structure and ground state.", "The magnetic order is undecided, since the lowest states are too close to rank with confidence.", "A distortion to a lower symmetry strains the crystal by up to 1.0% and shifts atoms by up to 0.03 Å, which is averaged out in the structure that is given."]}, "run_times": {"this_property": ["VASP, r²SCAN ground state with its core levels, 2 runs: 13 s (1 atom, 24×24×24 k-mesh) and 14 min (22 atoms, 320 k-points, spin-polarised) on 16 vCPUs.", "VASP, r²SCAN ΔSCF core-level binding energy from a ground state and a core-hole run, 3 runs: from 4.0 min (27 atoms, 4×4×4 k-mesh) to 62 min (44 atoms, 48 k-points, spin-polarised) on 16 vCPUs, summing to 80 min.", "Together these used 25 vCPU-hours.", "Its runs, timed or not, include those on its reference."]}}